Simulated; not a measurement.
{"formula": "Sr2SnSe3F2", "space_group": "Pnma", "property": "core-level shift in X-ray photoemission", "of": {"line": "Sn 3d", "reference": "white tin, in space group 141"}, "method": {"name": "r²SCAN without spin–orbit coupling, with a core electron taken out of one atom in a supercell of 128 atoms, and the valence electrons relaxed (ΔSCF). Our own script subtracts the reference crystal's result", "program": "VASP 6.6.1, with our DFT code and pydefect 0.10.1 for a charged supercell's images", "known_error": "Our only tests on halides were five lines of Cl, Br and I, whose shifts lay from 0.3 eV below rough measured ones to 1.7 above them, and in oxides with a gap most shifts were about 1 eV too high."}, "notes": ["The hole leaves the supercell charged. The screening part includes a correction of +0.27 eV for its periodic images, with the electrons' permittivity of 4.5 to 5.2 that our DFT code gives in r²SCAN.", "Counted from the valence band's top, as the known error's measurements of such crystals are too, a shift tells as much of that top as of the atom's charge. Counted from the Fermi level, as most spectra are, the line would lie higher by up to that top's real distance from the conduction band. The top is r²SCAN's, whose error differs between kinds of state, so a small shift between two crystals with unlike tops may be the functional's.", "A positive shift is a higher binding energy than the reference's. The initial-state part is from the level's depth in the ground state, and the screening part is positive where the hole is screened less well than in the reference. Satellites, vibrations and surfaces are left out.", "The level's depth is from the crystal's own cell, and the screening part from two runs of the supercell with the same settings, with the hole and without. There the hole's atom is a species of its own, and the others may have softer PAW files.", "The reference was calculated at its measured structure.", "The remaining notes are on the crystal's structure and ground state.", "The gap in r²SCAN is typically 20 to 30% too narrow, by our tests.", "With spin–orbit coupling a gap in r²SCAN is usually too narrow, so it needn't be nearer the real one than the gap without."], "caution": "The crystal's structure or ground state is in some doubt; see the notes after the results.", "values": {"binding_energy_from_the_valence_band_top_eV": 485.62, "binding_energy_shift_eV": 0.72, "initial_state_part_eV": -0.35, "screening_part_eV": 1.07, "counted_from": "the valence band's top", "reference_counted_from": "the Fermi level"}, "structure": {"cell": {"a": 6.154, "b": 19.469, "c": 6.141}, "sites": [["Sr", "8d", 0.2458, 0.0688, 0.0042], ["Sn", "4c", 0.3517, 0.25, 0.4205], ["Se", "4c", 0.263, 0.25, 0.009], ["Se", "8d", 0.2418, 0.1301, 0.5122], ["F", "8d", 0.0013, 0.0007, 0.7465]], "relaxed_in": "r²SCAN", "starting_structure": "a measured one from the Crystallography Open Database"}, "ground_state": {"method": "r²SCAN", "program": "our DFT code", "energy_above_hull_meV_per_atom": 0, "magnetic_order": "none"}, "notes_on_the_results": {"notes": ["The remaining notes are on the crystal's structure and ground state.", "The ground state's band edges weren't searched for again with spin–orbit coupling, so its gap with that may be too wide."]}, "run_times": {"this_property": ["Our DFT code, r²SCAN DFPT permittivity and Born charges with their ground state (32 atoms, 32 k-points, further k-points of its own for the field's response): 1.9 min on 16 vCPUs (AMD EPYC).", "pydefect, image-charge correction: 2 s on 4 vCPUs (AMD EPYC).", "Its runs, timed or not, include those on its reference."]}}